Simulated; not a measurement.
{"formula": "KBaAsS4", "space_group": "P2_1/m", "property": "relaxed structure and formation energy", "method": {"name": "r²SCAN+rVV10", "program": "dft"}, "notes": ["A learned potential took the relaxation's first steps, and DFT finished it. No distortion of lower symmetry was looked for, except any that an order of spins or orbitals brings, so the crystal may be unstable against one.", "The hull is built from a list of measured and predicted phases of these elements, in the same method. Most of those were relaxed by a learned potential and then loosely by DFT, which in a few left the potential's cell as it was.", "A label such as S1 counts that element's sites, in the structure's order.", "The formation energy is relative to bcc K, bcc Ba, grey As and orthorhombic S₈.", "Our list of phases has no other structure of this formula, so none was compared.", "The gap in r²SCAN+rVV10 is typically 20 to 30% too narrow, by our tests."], "structure": {"cell": {"a": 6.766, "b": 6.785, "c": 8.99, "beta": 107.4}, "sites": [["K", "2e", 0.2074, 0.25, 0.4271], ["Ba", "2e", 0.2797, 0.25, 0.9596], ["As", "2e", 0.6914, 0.25, 0.7823], ["S", "2e", 0.8409, 0.25, 0.0361], ["S", "2e", 0.9094, 0.25, 0.6506], ["S", "4f", 0.5084, 0.0048, 0.2682]], "relaxed_in": "r²SCAN+rVV10", "before_relaxation": {"source": "a calculated one from the Alexandria database", "space_group": "P2_1/m", "cell": {"a": 7.042, "b": 6.874, "c": 9.299, "beta": 104.8}, "sites": [["K", "2e", 0.2461, 0.25, 0.4495], ["Ba", "2e", 0.2698, 0.25, 0.9553], ["As", "2e", 0.7039, 0.25, 0.7946], ["S", "2e", 0.8458, 0.25, 0.0352], ["S", "2e", 0.9139, 0.25, 0.659], ["S", "4f", 0.4906, 0.0032, 0.2503]]}}, "values": {"formation_energy_eV_per_atom": -1.234, "energy_above_hull_meV_per_atom": 0, "cohesive_energy_eV_per_atom": 3.88, "band_gap_eV": 2.14, "gap_is_direct": true, "least_direct_gap_eV": 2.14, "density_g_per_cm3": 3.2, "volume_Å3_per_atom": 28.13, "magnetic_order": "none", "dimensions_of_bonding": 3, "is_polar": false, "nearest_neighbours_Å": {"As–S": 2.15, "Ba–S": 3.13, "K–S": 3.24}, "neighbours": {"K": "8 S at 3.24 to 3.65 Å", "Ba": "9 S at 3.13 to 3.65 Å", "As": "4 S (1 at 2.15, 2 at 2.16 and 1 at 2.20 Å) [AsS₄ tetrahedron, angles 106 to 113°]", "S1": "1 As at 2.20 Å, 4 Ba (1 at 3.24, 2 at 3.49 and 1 at 3.65 Å) and 1 K at 3.65 Å", "S2": "1 As at 2.15 Å, 1 Ba at 3.13 Å and 3 K (1 at 3.24 and 2 at 3.51 Å)", "S3": "1 As at 2.16 Å, 2 Ba at 3.21 and 3.32 Å and 2 K at 3.27 and 3.32 Å"}, "shortest_distances_of_other_pairs_Å": {"Ba–As": 3.6, "K–As": 3.83}, "lowest_mixture_of_other_formulas": [{"formula": "Ba3As2S8", "space_group": "P2_1/c", "share_of_atoms": 0.619, "formation_energy_eV_per_atom": -1.333, "structure_is_by_analogy": true}, {"formula": "K3AsS4", "space_group": "Pnma", "share_of_atoms": 0.381, "formation_energy_eV_per_atom": -1.056, "structure_is_from": "the Materials Project"}], "energy_above_that_mixture_meV_per_atom": -7}, "notes_on_the_results": {"notes": ["Through its 9 S, Ba shares faces with 2 Ba and 1 As, edges with 2 Ba and 3 As, and corners with 4 Ba. Through its 4 S, As shares a face with 1 Ba, and edges with 3 Ba. That count leaves out K.", "No moments survive from a start with parallel spins.", "The band gap is direct, at the zone-boundary point k = (0.5, 0, 0). Here k is in the reciprocal axes of the conventional cell."], "on_the_method": {"known_error": "On compounds with a large volume per atom in our tests, it missed measured formation enthalpies by 0.06 eV per atom and volumes by 1.7% on average. Its competing phases and elements may have used any of our builds. Put on one zero, their energies agreed within 0.13 meV per atom in nine of ten, but about one magnetic run in fifty ended in another state."}}, "run_times": {"relaxation_and_ground_state": ["The learned potential PET-MAD, first guess at the structure, which DFT may not use (14 atoms): 14 s on 4 vCPUs (AMD EPYC).", "r²SCAN+rVV10 single point (14 atoms, 24 k-points, spin-polarised): 21 s on 4 vCPUs (Intel Xeon).", "r²SCAN+rVV10 single point (14 atoms, 96 k-points): 10 s on 16 vCPUs (Intel Xeon).", "r²SCAN+rVV10 relaxation (14 atoms, 24 k-points, 8 steps): 23 s on 16 vCPUs (Intel Xeon).", "r²SCAN+rVV10 single point with band energies, 2 runs (14 atoms, 24 k-points): 12 s (bands at 28 k-points) and 14 s (bands at 85 k-points) on 16 vCPUs (Intel Xeon).", "Together these used 18 vCPU-minutes."]}}